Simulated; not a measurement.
{"subject": "Diffusion of one Cu adatom on Cu(100) with Zn in a quarter of its top layer", "series": ["Adatoms on Cu(100) with Zn in a quarter of its top layer, in which the adatom changes", "Cu adatoms on Cu(100), with a solute in a quarter of its top layer, in which the solute changes"], "substrate": "The cell has Cu₇₆Zn₄ and one adatom, in 10.07 × 10.07 Å at 90°, and is 22.6 Å high. It was cut from the fcc crystal (a = 3.561 Å in r²SCAN+rVV10), with close-packed rows along x, and its lowest 32 atoms are held. The added element's arrangement is a chosen model, p(2×2), and wasn't compared with others, such as mixed, clustered or misfitted ones. The clean slab was relaxed in each semilocal method, also from one random shake, which found nothing lower by over 0.02 eV. No other reconstruction was tried, whatever the real face does.", "method": {"r²SCAN+rVV10": "Plane-wave PAW in the DFT code, with a cutoff of 450 eV (the middle of a smooth one), 3 × 3 k-points centred on Γ, Gaussian smearing of 0.15 eV extrapolated to zero, and a dipole correction. Sites and saddles were run without spin, unless a test of each found a lower magnetic state. Each site and saddle is converged to 0.03 eV/Å on DFT's own forces, and each saddle's DFT curvature along its path is negative or nearly zero, unless a doubt says otherwise. Forces had an SCF tolerance of 1e-6 eV an atom, which is looser than the default. Each energy had the default, and the program's search for lower electronic states.", "PBEsol": "Converged in the same way at its own lattice constant (+0.1%), with a cutoff of 420 eV. Its points began at r²SCAN+rVV10's, and it had no search of its own for other sites or paths.", "RPBE": "Converged in the same way at its own lattice constant (+3.2%), with a cutoff of 420 eV. Its points began at r²SCAN+rVV10's, and it had no search of its own for other sites or paths.", "search": "The learned potential PET-MAD-S v1.6.0, corrected to this case's 23 r²SCAN+rVV10 points, proposed the structures. From 9 unlike places it found 1 site and traced 2 paths between sites, and 4 exchanges with one surface atom, of which DFT followed the lowest if it came within about 0.6 eV of the hops. Every energy here is DFT's, but which sites a saddle joins, and the stability of each point in other directions, rest on that corrected potential.", "left_out": "The energies have no zero-point or thermal part, and no spin–orbit coupling. The cell is neutral, and the surface has no defects but those named."}, "known_errors": ["No measurement on a strained, capped, alloyed or partly covered metal was compared. Against 87 measured barriers on flat faces, mostly of metals, r²SCAN+rVV10's median error is 26% (0.08 eV), more often too high than too low, which misses our mark of 20%. Between cases that share an adatom or a substrate and differ by over 0.1 eV, it has the right order in 169 of 186 pairs, with a mean error of 47% of the mean difference. The measurements have errors too, and those of different laboratories sometimes differ severalfold. On the 67 that all three have, the median errors are 25% in r²SCAN+rVV10, 26% in PBEsol and 19% in RPBE.", "Against 26 measured adsorption energies of metal atoms, nearly all on metals, r²SCAN+rVV10's median error is 26% (0.53 eV; always guessing the measured median gives 15%), and it binds too strongly in 21. That misses our mark of 10%.", "A harder search from other starts, begun on another potential, was made for 24 random cases of this sort. It changed none of 31 barriers by over 0.03 eV, and 2 more had a value in only one of the searches. Rearranged structures are only met by chance, and it met one over 0.1 eV below the usual search's lowest in 1 of those cases. In one its lowest site was 1.6 eV (20%) higher.", "In 15 random cases on flat metals, two more layers with a finer k-mesh and more vacuum changed barriers by a mean of 0.01 eV (2% of their mean size) and at most 0.03 eV, and adsorption energies by a mean of 0.04 eV (1% or less of their mean size) and at most 0.14 eV. In 1 case the larger cell gave no barrier. In one more the two cells' lowest sites were unlike structures, 2.8 eV apart.", "In 11 random cases on flat metals, a wider cell changed barriers by a mean of 0.01 eV (3% of their mean size) and at most 0.07 eV, and adsorption energies by a mean of 0.04 eV (1% of their mean size) and at most 0.11 eV. In one more the two cells' lowest sites were unlike structures, 1.1 eV apart."], "meanings": "An adsorption energy is from the clean slab and the free atom, and is negative where the atom binds. A barrier for hopping is the highest saddle on the lowest route that was found from the adatom's lowest site to a copy of it, less that site's energy. A structure counts as rearranged, and not as a site, if an atom of the slab has left its place, or if the adatom lies over 2 Å below where it would touch the slab from above (by covalent radii). In an exchange the adatom takes a surface atom's place, and that atom becomes the adatom. Its barrier also counts from the lowest site.", "energies_eV": {"barrier for hopping, in the easiest direction": {"r²SCAN+rVV10": 0.605, "PBEsol": 0.615, "RPBE": 0.483}, "barrier for exchange with a surface atom": {"r²SCAN+rVV10": 0.734, "PBEsol": 0.734, "RPBE": 0.59}, "adsorption energy": {"r²SCAN+rVV10": -3.342, "PBEsol": -3.298, "RPBE": -2.442}}, "agreement_between_methods": ["The barrier for hopping spans 0.132 eV among these 3 methods, or 23% of their mean size.", "The adsorption energy spans 0.900 eV among these 3 methods, or 30% of their mean size.", "Of the easiest hop and exchange, the easiest hop is lower in r²SCAN+rVV10, PBEsol and RPBE.", "They agree on the sign of each energy that more than one of them gives."], "rates_per_second": {"about": "At 25, 100, 250 and 400 °C, for crossing one copy of that saddle from the site that its barrier counts from, by transition-state theory with no tunnelling or recrossing. Every method takes r²SCAN+rVV10's prefactors, which treat the adatom alone, on a held slab, as a quantum harmonic oscillator. The prefactors haven't been checked against measurements, and an error of 0.1 eV in a barrier changes a rate 49-fold at 25 °C and 5.6-fold at 400 °C.", "hopping, in the easiest direction": {"prefactor": "3.7e12, 3.6e12, 3.6e12, 3.6e12 (from vibrations of 3.6, 3.8 and 5.0 THz at the site, and 3.4 and 5.5 THz across the saddle)", "r²SCAN+rVV10": "2.2e2, 2.5e4, 5.4e6, 1.1e8", "PBEsol": "1.5e2, 1.8e4, 4.3e6, 9.0e7", "RPBE": "2.5e4, 1.1e6, 8.1e7, 8.8e8", "fastest_over_slowest": "1.7e2, 61, 19, 9.7"}, "exchange with a surface atom": {"prefactor": "3.7e12, 3.6e12, 3.6e12, 3.6e12 (assumed to be that for hopping in the easiest direction, so these rates may be tenfold off or more)", "r²SCAN+rVV10": "1.4e0, 4.4e2, 3.1e5, 1.2e7", "PBEsol": "1.4e0, 4.4e2, 3.1e5, 1.2e7", "RPBE": "3.9e2, 3.9e4, 7.5e6, 1.4e8", "fastest_over_slowest": "2.7e2, 88, 24, 12"}}, "routes_in_r²SCAN+rVV10": {"barrier for hopping, in the easiest direction": "Routes of this height span the whole plane. On the corrected potential one of them has 2 moves, of 2.4 and 2.6 Å, and advances by (0.0, -5.0) Å.", "barrier for exchange with a surface atom": "On the corrected potential the Zn atom that is pushed out ends 3.6 Å from where the adatom was."}, "sites_and_saddles_in_r²SCAN+rVV10": {"lowest site": {"place": "a fourfold hollow", "nearest_neighbours_A": "1 Cu at 2.38, 2 Cu at 2.39, 1 Zn at 2.41", "height_over_the_clean_slab's_outermost_atom_A": 1.54, "most_displaced_atom_of_the_slab": "Zn, by 0.08 Å", "adatom's_Bader_charge_e": -0.06, "adatom's_Hirshfeld_moment_muB": 0.0, "change_in_the_work_function_eV": -0.12, "atoms_around_the_adatom_A": "Cu 0.00 0.00 0.00; Cu -1.25 1.25 -1.61; Cu -1.23 -1.30 -1.59; Cu 1.30 1.23 -1.59; Zn 1.34 -1.34 -1.49; Cu 0.04 -0.04 -3.39; Cu 0.04 2.47 -3.37; Cu -2.47 -0.04 -3.37"}, "saddle of the hop": {"energy_over_the_lowest_site_eV": 0.605, "place": "a bridge", "nearest_neighbours_A": "1 Cu at 2.28, 1 Zn at 2.33", "height_over_the_clean_slab's_outermost_atom_A": 1.83, "most_displaced_atom_of_the_slab": "Cu, by 0.05 Å", "adatom's_Bader_charge_e": -0.04, "adatom's_Hirshfeld_moment_muB": 0.0, "change_in_the_work_function_eV": -0.21, "adatom's_rough_share_of_the_motion_along_the_path": 0.95, "atoms_around_the_adatom_A": "Cu 0.00 0.00 0.00; Cu -1.17 0.00 -1.96; Zn 1.43 0.00 -1.84; Cu -1.14 2.49 -1.88; Cu -1.14 -2.49 -1.88; Cu 1.37 -2.51 -1.88; Cu 1.37 2.51 -1.88; Cu 0.12 -1.26 -3.69; Cu 0.12 1.26 -3.69; Zn -3.64 0.00 -1.83"}, "saddle of the exchange": {"energy_over_the_lowest_site_eV": 0.734, "nearest_neighbours_A": "2 Cu at 2.30, 1 Zn at 2.34, 1 Cu at 2.50", "height_over_the_clean_slab's_outermost_atom_A": 1.01, "most_displaced_atom_of_the_slab": "Zn, by 1.54 Å, with its neighbours 1 Cu at 2.34, 2 Cu at 2.35, 1 Cu at 2.57 Å", "adatom's_Bader_charge_e": -0.08, "adatom's_Hirshfeld_moment_muB": 0.0, "change_in_the_work_function_eV": 0.03, "adatom's_rough_share_of_the_motion_along_the_path": 0.53, "atoms_around_the_adatom_A": "Cu 0.00 0.00 0.00; Cu -1.75 0.97 -1.12; Cu 0.98 -1.75 -1.12; Zn 1.65 1.65 0.04; Cu -1.60 -1.60 -1.05; Cu -0.34 -0.34 -2.74; Cu -0.42 2.15 -2.83; Cu 2.15 -0.42 -2.83; Cu 0.75 3.48 -1.12; Cu 3.48 0.75 -1.12; Cu -1.72 3.44 -1.11; Cu 3.44 -1.72 -1.11; Cu 2.07 2.07 -2.79; Cu -0.39 -2.88 -2.84; Cu -2.88 -0.39 -2.84"}, "end of the exchange": {"nearest_neighbours_A": "1 Zn at 2.44, 1 Cu at 2.48, 2 Cu at 2.49, 2 Cu at 2.50, 2 Cu at 2.54, 1 Cu at 2.55", "height_over_the_clean_slab's_outermost_atom_A": -0.06, "most_displaced_atom_of_the_slab": "Zn, by 2.38 Å, with its neighbours 3 Cu at 2.44, 1 Cu at 2.45 Å", "place": "in the place of the atom that it pushed out", "adatom's_Bader_charge_e": -0.06, "adatom's_Hirshfeld_moment_muB": 0.0, "change_in_the_work_function_eV": -0.13, "atoms_around_the_adatom_A": "Cu 0.00 0.00 0.00; Zn 1.27 1.27 1.66; Cu -1.24 -1.24 -1.76; Cu 0.02 -2.49 -0.03; Cu -2.49 0.02 -0.03; Cu 1.28 -1.23 -1.76; Cu -1.23 1.28 -1.76; Cu 1.28 1.28 -1.79; Cu 2.54 0.00 0.01; Cu -0.01 2.55 0.01; Cu -2.50 -2.50 -0.03; Cu 2.53 -2.50 -0.03; Cu 0.01 0.02 -3.56; Cu -2.51 2.53 -0.02; Cu 2.55 2.55 0.01"}}, "clean_surface": {"work_function_eV": {"r²SCAN+rVV10": 4.55, "PBEsol": 4.55, "RPBE": 4.21}, "top_layer's_d_band_centre_from_the_Fermi_level_eV": {"r²SCAN+rVV10": {"Cu": -2.63, "Zn": -7.28}}}, "free_atom": {"moment_muB": {"r²SCAN+rVV10": 1.0, "PBEsol": 1.0, "RPBE": 1.0}}, "run_times": ["r²SCAN+rVV10 relaxation of a bulk metal in the DFT code (1 atoms): 8 s on 8 vCPUs (AMD EPYC).", "r²SCAN+rVV10 relaxation of a clean slab (80 atoms): 472 s on 16 vCPUs (AMD EPYC).", "search for sites and paths on the learned potential PET-MAD-S v1.6.0 (81 atoms): 177 s on 8 vCPUs (AMD EPYC).", "r²SCAN+rVV10 single points that steer the search in the DFT code, 4 runs (81 atoms): 130 to 170 s each on 16 vCPUs (AMD EPYC).", "search for sites and paths on the learned potential PET-MAD-S v1.6.0, corrected to the DFT points so far, 2 runs (81 atoms): 474 to 515 s each on 8 vCPUs (AMD EPYC).", "r²SCAN+rVV10 points that settle a minimum, and its search for lower states, in the DFT code, 2 runs (81 atoms): 525 to 556 s each on 16 vCPUs (AMD EPYC).", "r²SCAN+rVV10 points that settle a saddle, and its search for lower states, in the DFT code, 3 runs (81 atoms): 630 to 692 s each on 16 vCPUs (AMD EPYC).", "r²SCAN+rVV10 single point of a clean slab, with the search for lower states, in the DFT code (80 atoms): 760 s on 16 vCPUs (AMD EPYC).", "r²SCAN+rVV10 states of a free atom in the DFT code (1 atoms): 31 s on 8 vCPUs (AMD EPYC).", "r²SCAN+rVV10 single points for the adatom's vibrations in the DFT code, 2 runs (81 atoms): 267 to 286 s each on 16 vCPUs (AMD EPYC).", "PBEsol relaxation of a bulk metal in the DFT code (1 atoms): 7 s on 8 vCPUs (AMD EPYC).", "PBEsol relaxation of a clean slab, 2 runs (80 atoms): 28 to 377 s each on 16 vCPUs (AMD EPYC).", "PBEsol single point of a clean slab, with the search for lower states, in the DFT code (80 atoms): 238 s on 16 vCPUs (AMD EPYC).", "PBEsol states of a free atom in the DFT code (1 atoms): 11 s on 8 vCPUs (AMD EPYC).", "PBEsol points that settle a minimum, and its search for lower states, in the DFT code (81 atoms): 315 s on 16 vCPUs (AMD EPYC).", "PBEsol points that settle a saddle, and its search for lower states, in the DFT code, 3 runs (81 atoms): 222 to 411 s each on 16 vCPUs (AMD EPYC, Intel Xeon).", "RPBE relaxation of a bulk metal in the DFT code (1 atoms): 6 s on 8 vCPUs (AMD EPYC).", "RPBE relaxation of a clean slab, 2 runs (80 atoms): 40 to 472 s each on 16 vCPUs (AMD EPYC).", "RPBE single point of a clean slab, with the search for lower states, in the DFT code (80 atoms): 415 s on 16 vCPUs (AMD EPYC).", "RPBE states of a free atom in the DFT code (1 atoms): 11 s on 8 vCPUs (AMD EPYC).", "RPBE points that settle a minimum, and its search for lower states, in the DFT code (81 atoms): 368 s on 16 vCPUs (AMD EPYC).", "RPBE points that settle a saddle, and its search for lower states, in the DFT code, 3 runs (81 atoms): 365 to 576 s each on 16 vCPUs (AMD EPYC, Intel Xeon)."]}